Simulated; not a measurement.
{"formula": "Cr2Se2IBr", "space_group": "Pmm2", "property": "electric field gradients and quadrupole couplings", "method": {"name": "r²SCAN+rVV10", "program": "dft", "known_error": "In our tests on 74 crystals, none a known magnet or with a U, 83 quadrupole couplings lay typically 10% from the measured ones, but small ones can be far off, and in four salts with nearly degenerate d orbitals Fe's Mössbauer splittings were mostly 1.6 to 3 times too large."}, "notes": ["The gradients are for atoms at rest. Vzz is the tensor's principal value of largest size. A coupling is the size of eQVzz/h, for the isotope's tabulated quadrupole moment Q (Stone, IAEA, INDC(NDS)-0833, 2021). A site's number counts its element's sites in the structure's order.", "Spin–orbit coupling is left out, which can move the gradients at and beside I. In our tests it moved some heavy elements' by next to nothing, and Bi's in Bi₂Se₃ by over half.", "The gradients are those of the magnetic state, whose order, uneven filling of the orbitals or slight distortion can give a site a gradient or an asymmetry that the structure's symmetry forbids. Where it makes a site's atoms differ, the largest is given. An NQR line leaves out the hyperfine field of that order, which would split it.", "The remaining notes are on the crystal's structure and ground state.", "The ground state's two gaps alone don't show whether spin–orbit coupling has inverted the bands.", "Without a U, the gap in r²SCAN+rVV10 of a compound with moments on an open d shell can be several times too narrow.", "With spin–orbit coupling a gap in r²SCAN+rVV10 is usually too narrow, unless the bands are inverted, so it needn't be nearer the real one than the gap without.", "r²SCAN+rVV10 can choose the wrong magnetic order, or give one to a crystal that really has none."], "caution": "The crystal's structure or ground state is in some doubt; see the notes after the results.", "values": {"sites": {"Cr1": {"Vzz_1e21_V_per_m2": 2.15, "asymmetry": 0.51, "isotope": "53Cr", "quadrupole_coupling_size_MHz": 7.8, "highest_NQR_line_MHz": 4.07}, "Cr2": {"Vzz_1e21_V_per_m2": 2.58, "asymmetry": 0.43, "isotope": "53Cr", "quadrupole_coupling_size_MHz": 9.37, "highest_NQR_line_MHz": 4.82}, "Se1": {"Vzz_1e21_V_per_m2": 5.13, "asymmetry": 0.66}, "Se2": {"Vzz_1e21_V_per_m2": -4.82, "asymmetry": 0.64}, "I": {"Vzz_1e21_V_per_m2": -32.8, "asymmetry": 0.01, "isotope": "127I", "quadrupole_coupling_size_MHz": 546, "highest_NQR_line_MHz": 164}, "Br": {"Vzz_1e21_V_per_m2": -20.9, "asymmetry": 0.28, "Vzz_axis": "along b", "isotope": "79Br", "quadrupole_coupling_size_MHz": 156, "highest_NQR_line_MHz": 79.0}}}, "structure": {"cell": {"a": 3.696, "b": 5.013, "c": 8.259}, "sites": [["Cr", "1a", 0, 0, 0], ["Cr", "1d", 0.5, 0.5, 0.2571], ["Se", "1b", 0, 0.5, 0.0497], ["Se", "1c", 0.5, 0, 0.2077], ["I", "1b", 0, 0.5, 0.4948], ["Br", "1c", 0.5, 0, 0.7902]], "relaxed_in": "r²SCAN+rVV10", "starting_structure": "a calculated one, made by putting other elements into a structure from the Materials Project or the Crystallography Open Database and relaxing it with the learned potential PET-OMat"}, "ground_state": {"method": "r²SCAN+rVV10", "program": "dft", "energy_above_hull_meV_per_atom": 11, "magnetic_order": "ferromagnetic", "kind_of_order_is_decided_in_this_method": false}, "notes_on_the_results": {"notes": ["By Löwdin's projections, Br's p orbital along the axis of Vzz holds 1.92 electrons, and the two across it 1.74 each on average. These counts move charge from anions to cations, so they compare only between sites with like neighbours, and to about 0.03 electron. In our tests an imbalance of under 0.2 electron followed the gradient poorly.", "The remaining notes are on the crystal's structure and ground state.", "The magnetic order is undecided, since the lowest states are too close to rank with confidence.", "The gap depends on the order: in r²SCAN+rVV10 and on the same k-points, another state, with opposed spins and no net moment, has a gap that is 0.10 eV wider."]}, "run_times": {"this_property": ["r²SCAN+rVV10 single point with electric field gradients (6 atoms, 280 k-points, spin-polarised): 93 s on 4 vCPUs (Intel Xeon).", "r²SCAN+rVV10 single point (6 atoms, 280 k-points, spin-polarised): 77 s on 4 vCPUs (Intel Xeon).", "Together these used 11 vCPU-minutes."]}}